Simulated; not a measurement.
{"formula": "IrPt3Si4", "space_group": "Pm", "property": "surface energy and work function", "of": {"face": "(1 0 0)", "terminations": ["half a plane of Pt, with Si at 0.97 Å beneath it as cut", "half a plane of Pt, with Si at 1.02 Å beneath it as cut"]}, "method": {"name": "r²SCAN on a slab", "program": "dft", "known_error": "In our r²SCAN tests, work functions were 0.2 eV too low on average and up to 0.7 (37 faces of 16 crystals), and five elements' mean surface energies within 21% of measurement; compounds' are untested."}, "notes": ["The surface stress is rough: in our test on one face of a metal, it went from 0.8 to 1.9 N/m with the mesh and the thickness.", "The cut leaves half of one plane on each side, and a face that ends in a whole plane can have very different values.", "The cut breaks 27.9 Pt–Si (2.51 to 2.67 Å), 13.9 Pt–Pt (2.84 to 2.95 Å) and 4.6 Ir–Pt (2.82 Å) bonds per nm², for the two new faces together.", "The slab's two sides differ, so its energy and stress are their means, and any pair of numbers is in the order of the terminations.", "The slab is bare and stoichiometric. A learned potential (PET-OMat) chose its cut and starting positions, from which r²SCAN relaxed it, with its middle held. A reconstruction may have been missed, and no other thickness was tried.", "The values leave out spin–orbit coupling."], "values": {"mean_surface_energy_J_per_m2": 2.08, "work_function_eV": [4.92, 5.05], "mean_tensile_surface_stress_averaged_over_directions_N_per_m": 2.5, "outer_atoms_move_out_from_slab_middle_A": [{"Pt": -0.13}, {"Pt": -0.08}]}, "structure": {"cell": {"a": 5.508, "b": 3.592, "c": 5.987, "beta": 90.37}, "sites": [["Ir", "1a", 0, 0, 0], ["Pt", "1a", 0.4996, 0, 0.1073], ["Pt", "1b", 0.4899, 0.5, 0.4989], ["Pt", "1b", 0.9918, 0.5, 0.6089], ["Si", "1a", 0.3135, 0, 0.7239], ["Si", "1a", 0.8245, 0, 0.3797], ["Si", "1b", 0.1668, 0.5, 0.2174], ["Si", "1b", 0.6853, 0.5, 0.8905]], "relaxed_in": "r²SCAN", "starting_structure": "a guess, made by putting other elements into another crystal's structure, and relaxing or resizing it with learned potentials", "slab": {"atoms": 24, "thickness_A": 16.5, "surface_cell": {"a": 3.59, "b": 5.99, "gamma": 90.0}}}, "ground_state": {"method": "r²SCAN", "program": "dft", "energy_above_hull_meV_per_atom": 0, "magnetic_order": "none"}, "notes_on_the_results": {"notes": ["Another cut of this face gives 2.03 J/m², as the mean of its two sides."]}, "run_times": {"this_property": ["The learned potential PET-OMat, first guess at the structure, which DFT may not use (8 atoms): 11 s on 4 vCPUs (AMD EPYC).", "The learned potential PET-OMat, screening and relaxations of candidate slabs, 3 runs (at most 112 atoms): from 37 s (1 face) to 3.0 min (14 faces) on 16 vCPUs, summing to 4.7 min.", "r²SCAN relaxation in a fixed cell, 5 runs (cell with vacuum): from 56 s (24 atoms, 77 k-points, 6 steps) to 3.5 min (48 atoms, 42 k-points, 8 steps) on 16 vCPUs (Intel Xeon), summing to 8.9 min.", "r²SCAN single point, 9 runs: from 26 s (8 atoms, 1,920 k-points) to 1.9 min (48 atoms, 80 k-points, cell with vacuum) on 16 vCPUs, summing to 9.2 min.", "Together these used 6.1 vCPU-hours.", "These runs were for 5 cuts of its faces together."]}}